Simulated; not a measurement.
{"material": "amorphous TiO₂", "defect": "interstitial H", "method": "These results are calculated by density functional theory, in the hybrid HSE06 unless a key names another functional. The film is modelled by 6 periodic cells, with no surface, which were chosen from 8 for a low energy and a wide gap. First the learned potential PET-MAD-S 1.6 quenched them from the melt at about 50 K/ps, with springs to keep hot anions from pairing. r²SCAN then aged each by keeping whichever of over 100 local disturbances lowered it, and r²SCAN+rVV10 relaxed it to zero stress. Plain r²SCAN then relaxed its atoms once more. Each site is a random hollow of a cell. The film only relaxes about the defect, and isn't melted or annealed with it, so an impurity that was there during growth may be bonded otherwise. The search can move the defect by a bond or more, and to another place at each charge. Our plane-wave PAW DFT code relaxed each charge at fixed volume and spin, first in r²SCAN (500 eV) from distorted starts and from the neighbouring charges' structures, and then in HSE06 (450 eV) from the best of those, at Γ. Spin–orbit coupling and zero-point motion are left out. Charged cells have Kumagai and Oba's correction, and vertical levels that of Gake et al., both in our own code, with the film's dielectric constants from perturbation theory in r²SCAN, at Γ in one to three of its cells. A carrier that is trapped away from the defect gets a point charge of its own, even in a neutral cell. Where such a neutral has one pair and no spin, the defect's point charge is shifted by the dipole of the ions' moves. With a distant carrier the correction is rough, and can be off by more than the error stated below.", "known_error": "In our tests, mostly on vacancies, H and main-group guests in oxides and nitrides, a site's thermodynamic level in HSE06 moved by 0.05 eV in VASP at the same structures (root mean square), by 0.2 in a cell four times as large, and by 0.2 with 60% more starts, which moved a mean of six sites by 0.1. Most hardly moved, and a few by 1 eV or more. Those starts moved HSE06's vertical levels by 0.4 eV, and formation energies in both HSE06 and r²SCAN by 0.2, apart from two sites in Si₃N₄. Where we compared them, HSE06's gaps of such cells lay from about 1.5 eV under measured ones (SiO₂ and AlN) to about 1 over (Nb₂O₅), so whether a level near an edge is in a real film's gap isn't settled.", "check_against_measurements": "In HSE06, eleven vertical levels in amorphous oxides were 0.9 eV from measured absorption, photoemission and detrapping energies (root mean square), which misses our bar of 0.6, though an absorption also has the attraction that these leave out. The error in a change was 1.2 eV, against 2.1 for predicting none. HSE06's thermodynamic levels in two silicate glasses failed against redox potentials in melts: under 80% of pairs were in order, and changes were worse than predicting none. A melt compensates each charge and these cells don't, and the errors follow the defect's charge, by about 1 eV for each unit.", "definitions": "A level is the Fermi level at which two relaxed charges are equal in energy, whatever barrier lies between them. A vertical level keeps the atoms of its first charge, and has no attraction between electron and hole. Each method's edges are its own highest filled and lowest empty levels of the same cell with nothing added. They can be tail states, and they and the film's own traps can lie on the miscoordinated atoms that a fast quench leaves. U is the level at which a charge gains an electron less that at which it loses one. It is given only at sites where every carrier is on or beside the defect, so its mean needn't be the difference of the mean levels. A carrier counts as spread if under about half of it lies in a sphere of 15 atoms' volume. So small a cell can't hold a shallow, hydrogen-like state. A state with no unpaired electron is spin-restricted. Each method has its own state of each charge, which is the lowest that it found before any correction, except that one with a spread carrier has to be 0.7 eV lower to count, and one with a carrier trapped elsewhere 0.5 eV. Charges that weren't tried can be lower, as the film itself can trap further carriers. A bond is any contact within 0.45 Å of the covalent radii's sum that no third atom bridges at over 80°. But two cations, or two anions, that have two N or O neighbours in common count as bonded only if they share a filled orbital near the gap. Formation energies have the Fermi level at the method's own valence edge, and exchange atoms with H₂ molecules. They leave out what the glass itself gained, where undoing the defect shows a gain.", "charges_tried": ["+1", "0", "−1"], "sites": 12, "levels": [{"charges": "+1/0", "above_valence_edge_in_hse06_ev": {"mean": 3.56, "standard_deviation": 0.15, "sites": 12}, "below_conduction_edge_in_hse06_ev": {"mean": 0.68, "standard_deviation": 0.14, "sites": 12}, "above_valence_edge_by_site_in_hse06_ev": [3.71, 3.57, 3.6, 3.33, 3.4, 3.58, 3.51, 3.87, 3.55, 3.39, 3.6, 3.56], "above_valence_edge_where_all_carriers_are_on_or_beside_the_defect_in_hse06_ev": {"mean": 3.62, "standard_deviation": 0.18, "sites": 5}, "above_valence_edge_in_r2scan_ev": {"mean": 2.99, "standard_deviation": 0.16, "sites": 12}, "notes_on_hse06": ["At 7 of the 12 sites a carrier lies mainly on the film's atoms beyond the defect's first neighbours at charge 0, in a trap that the film has anyway or that the defect made.", "At 5 of the 12 sites the spin changes on the atoms beside the H, and hardly on the H itself."]}, {"charges": "0/−1", "above_valence_edge_in_hse06_ev": {"mean": 3.68, "standard_deviation": 0.18, "sites": 12}, "below_conduction_edge_in_hse06_ev": {"mean": 0.56, "standard_deviation": 0.17, "sites": 12}, "above_valence_edge_by_site_in_hse06_ev": [3.55, 3.64, 4.19, 3.61, 3.68, 3.65, 3.62, 3.63, 3.77, 3.6, 3.69, 3.48], "above_valence_edge_in_r2scan_ev": {"mean": 2.97, "standard_deviation": 0.25, "sites": 12}, "notes_on_hse06": ["At 6 of the 12 sites a carrier lies mainly on the film's atoms beyond the defect's first neighbours at charge 0 and −1, in a trap that the film has anyway or that the defect made.", "At 5 of the 12 sites a carrier lies mainly on the film's atoms beyond the defect's first neighbours at charge −1, in a trap that the film has anyway or that the defect made.", "At 1 of the 12 sites a carrier lies mainly on the film's atoms beyond the defect's first neighbours at charge 0, in a trap that the film has anyway or that the defect made."]}, {"charges": "+1/−1", "above_valence_edge_in_hse06_ev": {"mean": 3.62, "standard_deviation": 0.12, "sites": 12}, "below_conduction_edge_in_hse06_ev": {"mean": 0.62, "standard_deviation": 0.11, "sites": 12}, "above_valence_edge_by_site_in_hse06_ev": [3.63, 3.61, 3.9, 3.47, 3.54, 3.61, 3.56, 3.75, 3.66, 3.5, 3.65, 3.52], "above_valence_edge_where_all_carriers_are_on_or_beside_the_defect_in_hse06_ev": {"mean": 3.9, "sites": 1}, "above_valence_edge_in_r2scan_ev": {"mean": 2.98, "standard_deviation": 0.14, "sites": 12}, "notes_on_hse06": ["At 11 of the 12 sites a carrier lies mainly on the film's atoms beyond the defect's first neighbours at charge −1, in a trap that the film has anyway or that the defect made."]}], "vertical_levels": [{"from_charge": "0", "to_charge": "+1", "above_valence_edge_in_hse06_ev": {"mean": 2.42, "standard_deviation": 0.09, "sites": 5}, "below_conduction_edge_in_hse06_ev": {"mean": 1.81, "standard_deviation": 0.12, "sites": 5}, "above_valence_edge_by_site_in_hse06_ev": [2.4, null, null, null, 2.49, 2.42, null, 2.27, null, null, null, 2.5], "notes_on_hse06": ["At 7 of the 12 sites there is no value, as a carrier lay away from the defect, the orbital nearest the gap wasn't the defect's, the changed state wasn't found on it, or a calculation failed. Any mean leaves such sites out."]}, {"from_charge": "−1", "to_charge": "0", "above_valence_edge_in_hse06_ev": {"mean": 0.32, "sites": 1}, "below_conduction_edge_in_hse06_ev": {"mean": 3.95, "sites": 1}, "above_valence_edge_by_site_in_hse06_ev": [null, null, 0.32, null, null, null, null, null, null, null, null, null], "notes_on_hse06": ["At 11 of the 12 sites there is no value, as a carrier lay away from the defect, the orbital nearest the gap wasn't the defect's, the changed state wasn't found on it, or a calculation failed. Any mean leaves such sites out."]}], "states_in_hse06": [{"charge": "+1", "sites_by_where_its_carriers_lie": {"on or beside the defect": 12}, "sites_where_it_is_the_lowest_of_the_charges_tried_somewhere_in_the_gap": 12, "sites_by_unpaired_electrons": {"0": 12}, "bonds_of_the_added_H": {"O": {"mean_number": 1.0, "mean_length_angstrom": 0.98}}, "formation_energy_in_hse06_ev": {"mean": -3.65, "standard_deviation": 0.17, "sites": 12}, "formation_energy_in_r2scan_ev": {"mean": -2.83, "standard_deviation": 0.15, "sites": 12}}, {"charge": "0", "sites_by_where_its_carriers_lie": {"some trapped elsewhere in the film": 7, "on or beside the defect": 5}, "sites_where_it_is_the_lowest_of_the_charges_tried_somewhere_in_the_gap": 9, "sites_by_unpaired_electrons": {"1": 12}, "sites_by_element_with_most_spin": {"Ti": 12}, "the_guests_spin_and_bonds_are_of": "the 5 of these sites with no carrier elsewhere", "spin_on_the_added_H_where_the_state_has_unpaired_electrons": {"mean": 0.0, "standard_deviation": 0.0, "sites": 5}, "bonds_of_the_added_H": {"O": {"mean_number": 1.0, "mean_length_angstrom": 0.97}}, "formation_energy_in_hse06_ev": {"mean": -0.09, "standard_deviation": 0.19, "sites": 12}, "formation_energy_in_r2scan_ev": {"mean": 0.16, "standard_deviation": 0.19, "sites": 12}}, {"charge": "−1", "sites_by_where_its_carriers_lie": {"some trapped elsewhere in the film": 11, "on or beside the defect": 1}, "sites_where_it_is_the_lowest_of_the_charges_tried_somewhere_in_the_gap": 12, "sites_by_unpaired_electrons": {"2": 11, "0": 1}, "sites_by_element_with_most_spin": {"Ti": 11}, "the_guests_spin_and_bonds_are_of": "the 1 of these sites with no carrier elsewhere", "bonds_of_the_added_H": {"Ti": {"mean_number": 2.0, "mean_length_angstrom": 1.87}}, "formation_energy_in_hse06_ev": {"mean": 3.59, "standard_deviation": 0.25, "sites": 12}, "formation_energy_in_r2scan_ev": {"mean": 3.13, "standard_deviation": 0.28, "sites": 12}}], "film": {"cells": 6, "atoms_in_a_cell": {"O": 72, "Ti": 36}, "atoms_of_all_its_cells_by_number_of_bonds_in_r2scan": {"O": {"2": 92, "3": 292, "4": 48}, "Ti": {"4": 3, "5": 57, "6": 137, "7": 19}}, "density_in_r2scan_rvv10_g_per_cm3": 3.85, "static_dielectric_constant_in_r2scan": 33.0, "electronic_dielectric_constant_in_r2scan": 5.6, "gap_in_hse06_ev": 4.24, "gap_in_r2scan_ev": 2.98, "cells_found_to_trap_one_hole_stably_with_nothing_added_in_hse06": "6 of 6", "level_of_that_hole_above_valence_edge_in_hse06_ev": {"mean": 1.12, "standard_deviation": 0.08, "sites": 6}, "cells_found_to_trap_one_electron_stably_with_nothing_added_in_hse06": "6 of 6", "level_of_that_electron_above_valence_edge_in_hse06_ev": {"mean": 3.54, "standard_deviation": 0.08, "sites": 6}}, "run_times": ["a batch of r²SCAN relaxations in our DFT code, 212 runs (108 to 109 atoms): 12 to 775 s each on 16 vCPUs (AMD EPYC).", "a batch of HSE06 relaxations in our DFT code, 63 runs (2 to 109 atoms): 13 to 555 s each on 16 vCPUs (AMD EPYC).", "a batch of HSE06 single points in our DFT code, 7 runs (109 atoms): 33 to 117 s each on 16 vCPUs (AMD EPYC).", "a further r²SCAN relaxation in our DFT code, 76 runs (109 atoms): 16 to 302 s each on 16 vCPUs (Intel Xeon).", "a further HSE06 relaxation in our DFT code, 24 runs (109 atoms): 38 to 642 s each on 16 vCPUs (Intel Xeon).", "a further HSE06 relaxation in our DFT code, 3 runs (109 atoms): 304 to 1,214 s each on 8 vCPUs (Intel Xeon).", "a further HSE06 single point in our DFT code (109 atoms): 80 s on 16 vCPUs (Intel Xeon)."]}